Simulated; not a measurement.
{"formula": "KSn2(PO4)3", "space_group": "R-3c", "property": "Mössbauer parameters", "of": {"nucleus": "119Sn"}, "method": {"name": "r²SCAN", "program": "dft", "known_error": "In our tests its isomer shifts missed 27 measured ones by 0.12 mm/s on average, and its splittings were typically a quarter off, and too large for tin(II)."}, "notes": ["The parameters are for atoms at rest. Velocities are for the γ ray of 23.87 keV. The splitting has the sign of eQVzz, for the excited level's tabulated quadrupole moment Q of −132 mb (Stone, IAEA, INDC(NDS)-0833, 2021).", "The isomer shift is against CaSnO₃ or SnO₂, from the density at the nucleus by a straight line that is fitted to the measured shifts of 27 sites. How well it ranks similar crystals hasn't been tested.", "Spin–orbit coupling is left out, which can move the gradients at and beside Sn. In our tests it moved some heavy elements' by next to nothing, and Bi's in Bi₂Se₃ by over half.", "The remaining notes are on the crystal's structure and ground state.", "The gap in r²SCAN is typically 20 to 30% too narrow, by our tests."], "caution": "The crystal's structure or ground state is in some doubt; see the notes after the results.", "values": {"sites": {"Sn": {"isomer_shift_mm_per_s": -0.37, "quadrupole_splitting_mm_per_s": 0.09, "Vzz_1e21_V_per_m2": -1.05, "asymmetry": 0, "Vzz_axis": "along c"}}}, "structure": {"cell": {"a": 8.552, "c": 23.658}, "sites": [["K", "6b", 0, 0, 0], ["Sn", "12c", 0, 0, 0.1513], ["P", "18e", 0.2883, 0, 0.25], ["O", "36f", 0.0252, 0.1944, 0.9035], ["O", "36f", 0.0556, 0.2188, 0.1984]], "relaxed_in": "r²SCAN", "starting_structure": "a calculated one from the Materials Cloud three-dimensional crystals database, as copied in the data set Massive Atomic Diversity"}, "ground_state": {"method": "r²SCAN", "program": "dft", "energy_above_hull_meV_per_atom": 8, "magnetic_order": "none"}, "notes_on_the_results": {"notes": ["By Löwdin's projections, Sn's valence shell holds 0.72 s and 1.38 p electrons, of which the p orbital along the axis of Vzz holds 0.47 electrons, and the two across it 0.46 each on average. These counts move charge from anions to cations, so they compare only between sites with like neighbours, and to about 0.03 electron. In our tests an imbalance of under 0.2 electron followed the gradient poorly. In a few test crystals an s electron was worth about +3.6 mm/s of shift, and a p electron −0.4.", "The remaining notes are on the crystal's structure and ground state.", "The crystal lies 8 meV per atom above another structure of this formula, a measured one (COD 2230978) in space group R-3."]}, "run_times": {"this_property": ["r²SCAN single point with electric field gradients (36 atoms, 108 k-points): 11 s on 16 vCPUs (AMD EPYC).", "r²SCAN single point (36 atoms, 108 k-points): 15 s on 16 vCPUs (AMD EPYC).", "Together these used 6.9 vCPU-minutes."]}}